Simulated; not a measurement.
{"series": "Atoms on a site of P, beside a vacancy on a site of P in the same plane of atoms, in monolayer phosphorene", "what_changes": "what is put in", "about": "These values are gathered from the members' own records, and the series may have further members that aren't given here. A pair of members is compared in the methods that have both. The methods disagree on it if two put it in opposite orders, each by more than any stated margin, and it's otherwise too close to tell if one is within that margin. Signs are counted likewise. A percentage is null where the mean size is within the margin. Agreement between methods doesn't show that they're right.", "quantities": [{"quantity": "the neutral defect's formation energy, with every element from its own phase, in eV", "methods_and_checks": ["Plane-wave DFT, of single defects or pairs in free-standing monolayers, in cells of 72 to 252 sites at Γ, with no spin–orbit coupling. Each charge's lowest shape and spin was searched for, and charged cells are corrected to a lone defect. HSE06, r²SCAN+rVV10 and rev-vdW-DF2 are relaxed on their own lattices. The screened hybrid, whose exact exchange follows the sheet's screening, is a single point on HSE06's structure. X_Y is X on a site of Y, v a vacancy, ad an adatom and i an interstitial. The levels missed their lab check, by about 15% of the gap against 12 that were measured on substrates, and ordered those no better than chance. HSE06's type of doping was right in 24 of 26 cases. No formation energy was checked against a measurement."], "members": [{"member": "v_P–v_P", "note": "The defect overlaps its images, so this value depends on the cell's size. In r²SCAN+rVV10 it moves by +0.12 eV from Γ to the zone's boundary.", "HSE06": 1.51, "r²SCAN+rVV10": 1.45, "rev-vdW-DF2": 1.25}, {"member": "C_P–v_P", "note": "The defect overlaps its images, so this value depends on the cell's size. In r²SCAN+rVV10 it moves by +0.13 eV from Γ to the zone's boundary. At the charge 0 the same atoms were 0.3 eV lower as another defect, in HSE06, which isn't counted.", "HSE06": 3.38, "r²SCAN+rVV10": 3.3, "rev-vdW-DF2": 2.99}, {"member": "N_P–v_P", "note": "The defect overlaps its images, so this value depends on the cell's size. In r²SCAN+rVV10 it moves by +0.14 eV from Γ to the zone's boundary.", "HSE06": 2.17, "r²SCAN+rVV10": 1.75, "rev-vdW-DF2": 1.61}, {"member": "O_P–v_P", "HSE06": -0.98, "r²SCAN+rVV10": -1.18, "rev-vdW-DF2": -1.31}, {"member": "F_P–v_P", "HSE06": -1.12, "r²SCAN+rVV10": -1.37, "rev-vdW-DF2": -1.42}, {"member": "S_P–v_P", "HSE06": 0.62, "r²SCAN+rVV10": 0.56, "rev-vdW-DF2": 0.45}, {"member": "Cl_P–v_P", "HSE06": 0.81, "r²SCAN+rVV10": 0.46, "rev-vdW-DF2": 0.35}, {"member": "Se_P–v_P", "HSE06": 0.8, "r²SCAN+rVV10": 0.79, "rev-vdW-DF2": 0.71}, {"member": "Te_P–v_P", "HSE06": 1.25, "r²SCAN+rVV10": 1.26, "rev-vdW-DF2": 1.12}], "agreement": {"margin": 0.1, "all methods": {"on_each_member's_sign": {"agree": 9, "disagree": 0}, "on_each_pair's_order": {"agree": 34, "disagree": 0, "too_close_to_tell": 2}}, "r²SCAN+rVV10 against HSE06": {"on_each_member's_sign": {"agree": 9, "disagree": 0}, "on_each_pair's_order": {"agree": 34, "disagree": 0, "too_close_to_tell": 2}, "mean_difference": -0.158, "mean_absolute_difference_as_percent_of_the_mean_size": 11.4, "mean_absolute_difference_in_changes_between_members_as_percent_of_their_mean_size": 11.0}, "rev-vdW-DF2 against HSE06": {"on_each_member's_sign": {"agree": 9, "disagree": 0}, "on_each_pair's_order": {"agree": 34, "disagree": 0, "too_close_to_tell": 2}, "mean_difference": -0.299, "mean_absolute_difference_as_percent_of_the_mean_size": 21.3, "mean_absolute_difference_in_changes_between_members_as_percent_of_their_mean_size": 11.4}}}, {"quantity": "the (+1/0) level, in eV above the middle of each method's own gap", "methods_and_checks": ["Plane-wave DFT, of single defects or pairs in free-standing monolayers, in cells of 72 to 252 sites at Γ, with no spin–orbit coupling. Each charge's lowest shape and spin was searched for, and charged cells are corrected to a lone defect. HSE06, r²SCAN+rVV10 and rev-vdW-DF2 are relaxed on their own lattices. The screened hybrid, whose exact exchange follows the sheet's screening, is a single point on HSE06's structure. X_Y is X on a site of Y, v a vacancy, ad an adatom and i an interstitial. The levels missed their lab check, by about 15% of the gap against 12 that were measured on substrates, and ordered those no better than chance. HSE06's type of doping was right in 24 of 26 cases. No formation energy was checked against a measurement."], "members": [{"member": "v_P–v_P", "note": "No such level was found in or near the gap."}, {"member": "C_P–v_P", "note": "No such level was found in or near the gap."}, {"member": "N_P–v_P", "note": "HSE06's gap is 1.60 eV. The defect overlaps its images, so this value depends on the cell's size. At the charge +1 the carrier is lower when spread over the cell in HSE06, where a higher state that holds it is counted.", "HSE06": -1.13, "screened hybrid": -1.05}, {"member": "O_P–v_P", "note": "No such level was found in or near the gap."}, {"member": "F_P–v_P", "note": "HSE06's gap is 1.60 eV. At the charge +1, r²SCAN+rVV10 has another shape or spin than HSE06, and rev-vdW-DF2 starts from that.", "HSE06": -0.96, "screened hybrid": -1.02, "r²SCAN+rVV10": -0.85, "rev-vdW-DF2": -0.66}, {"member": "S_P–v_P", "note": "No such level was found in or near the gap."}, {"member": "Cl_P–v_P", "note": "HSE06's gap is 1.60 eV.", "HSE06": -1.04, "screened hybrid": -1.0, "r²SCAN+rVV10": -0.84, "rev-vdW-DF2": -0.65}, {"member": "Se_P–v_P", "note": "No such level was found in or near the gap."}, {"member": "Te_P–v_P", "note": "No such level was found in or near the gap."}], "agreement": {"margin": 0.1, "all methods": {"on_each_member's_sign": {"agree": 3, "disagree": 0}, "on_each_pair's_order": {"agree": 0, "disagree": 0, "too_close_to_tell": 3}}, "screened hybrid against HSE06": {"on_each_member's_sign": {"agree": 3, "disagree": 0}, "on_each_pair's_order": {"agree": 0, "disagree": 0, "too_close_to_tell": 3}, "mean_difference": 0.02, "mean_absolute_difference_as_percent_of_the_mean_size": 5.8, "mean_absolute_difference_in_changes_between_members_as_percent_of_their_mean_size": 82.4}, "r²SCAN+rVV10 against HSE06": {"on_each_member's_sign": {"agree": 2, "disagree": 0}, "on_each_pair's_order": {"agree": 0, "disagree": 0, "too_close_to_tell": 1}, "mean_difference": 0.155, "mean_absolute_difference_as_percent_of_the_mean_size": 15.5, "mean_absolute_difference_in_changes_between_members_as_percent_of_their_mean_size": null}, "rev-vdW-DF2 against HSE06": {"on_each_member's_sign": {"agree": 2, "disagree": 0}, "on_each_pair's_order": {"agree": 0, "disagree": 0, "too_close_to_tell": 1}, "mean_difference": 0.345, "mean_absolute_difference_as_percent_of_the_mean_size": 34.5, "mean_absolute_difference_in_changes_between_members_as_percent_of_their_mean_size": null}}}, {"quantity": "the (0/-1) level, in eV above the middle of each method's own gap", "methods_and_checks": ["Plane-wave DFT, of single defects or pairs in free-standing monolayers, in cells of 72 to 252 sites at Γ, with no spin–orbit coupling. Each charge's lowest shape and spin was searched for, and charged cells are corrected to a lone defect. HSE06, r²SCAN+rVV10 and rev-vdW-DF2 are relaxed on their own lattices. The screened hybrid, whose exact exchange follows the sheet's screening, is a single point on HSE06's structure. X_Y is X on a site of Y, v a vacancy, ad an adatom and i an interstitial. The levels missed their lab check, by about 15% of the gap against 12 that were measured on substrates, and ordered those no better than chance. HSE06's type of doping was right in 24 of 26 cases. No formation energy was checked against a measurement."], "members": [{"member": "v_P–v_P", "note": "HSE06's gap is 1.60 eV.", "HSE06": 1.04, "screened hybrid": 0.92, "r²SCAN+rVV10": 0.88, "rev-vdW-DF2": 0.9}, {"member": "C_P–v_P", "note": "HSE06's gap is 1.60 eV. At the charge 0 the same atoms were 0.3 eV lower as another defect, in HSE06, which isn't counted.", "HSE06": 0.65, "screened hybrid": 0.58, "r²SCAN+rVV10": 0.56, "rev-vdW-DF2": 0.64}, {"member": "N_P–v_P", "note": "HSE06's gap is 1.60 eV.", "HSE06": -0.02, "screened hybrid": 0.0, "r²SCAN+rVV10": 0.07, "rev-vdW-DF2": 0.13}, {"member": "O_P–v_P", "note": "HSE06's gap is 1.60 eV.", "HSE06": 1.09, "screened hybrid": 0.98, "r²SCAN+rVV10": 0.93}, {"member": "F_P–v_P", "note": "HSE06's gap is 1.60 eV.", "HSE06": 0.46, "screened hybrid": 0.46, "r²SCAN+rVV10": 0.44, "rev-vdW-DF2": 0.41}, {"member": "S_P–v_P", "note": "HSE06's gap is 1.60 eV. At the charge -1 the carrier is lower when spread over the cell in r²SCAN+rVV10, where a higher state that holds it is counted.", "HSE06": 1.16, "screened hybrid": 1.04, "r²SCAN+rVV10": 0.99}, {"member": "Cl_P–v_P", "note": "HSE06's gap is 1.60 eV.", "HSE06": 0.5, "screened hybrid": 0.5, "r²SCAN+rVV10": 0.48, "rev-vdW-DF2": 0.43}, {"member": "Se_P–v_P", "note": "HSE06's gap is 1.60 eV. At the charge -1 the carrier is lower when spread over the cell in r²SCAN+rVV10, where a higher state that holds it is counted.", "HSE06": 1.16, "screened hybrid": 1.05, "r²SCAN+rVV10": 1.0}, {"member": "Te_P–v_P", "note": "HSE06's gap is 1.60 eV. At the charge -1 the carrier is lower when spread over the cell in r²SCAN+rVV10, where a higher state that holds it is counted.", "HSE06": 1.13, "screened hybrid": 1.02, "r²SCAN+rVV10": 0.96, "rev-vdW-DF2": 0.97}], "agreement": {"margin": 0.1, "all methods": {"on_each_member's_sign": {"agree": 8, "disagree": 0, "too_close_to_tell": 1}, "on_each_pair's_order": {"agree": 26, "disagree": 0, "too_close_to_tell": 10}}, "screened hybrid against HSE06": {"on_each_member's_sign": {"agree": 8, "disagree": 0, "too_close_to_tell": 1}, "on_each_pair's_order": {"agree": 26, "disagree": 0, "too_close_to_tell": 10}, "mean_difference": -0.0689, "mean_absolute_difference_as_percent_of_the_mean_size": 9.2, "mean_absolute_difference_in_changes_between_members_as_percent_of_their_mean_size": 13.8}, "r²SCAN+rVV10 against HSE06": {"on_each_member's_sign": {"agree": 8, "disagree": 0, "too_close_to_tell": 1}, "on_each_pair's_order": {"agree": 26, "disagree": 0, "too_close_to_tell": 10}, "mean_difference": -0.0956, "mean_absolute_difference_as_percent_of_the_mean_size": 14.4, "mean_absolute_difference_in_changes_between_members_as_percent_of_their_mean_size": 21.6}, "rev-vdW-DF2 against HSE06": {"on_each_member's_sign": {"agree": 5, "disagree": 0, "too_close_to_tell": 1}, "on_each_pair's_order": {"agree": 13, "disagree": 0, "too_close_to_tell": 2}, "mean_difference": -0.0467, "mean_absolute_difference_as_percent_of_the_mean_size": 15.3, "mean_absolute_difference_in_changes_between_members_as_percent_of_their_mean_size": 25.7}}}]}